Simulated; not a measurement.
{"material": "amorphous B₆₇Si₁₈Li₁₅ oxide", "family": "silicate glasses and oxynitrides", "design": {"base": "B", "second": "Li", "second_percent": 15, "third": "Si", "third_percent": 18, "fourth": null, "fourth_percent": 0, "nitrogen": 0}, "nominal_atomic_percent": {"B": 27.46, "Li": 6.15, "O": 59.02, "Si": 7.38}, "method": "One cell of this glass, which learned potentials quenched from the melt and DFT then relaxed. One cell's values scatter about the glass's. Springs kept the hot anions from pairing. So fast a quench leaves more disorder than a real glass has, and the composition may really crystallise or unmix. VASP then calculated the cells in r²SCAN+rVV10 at one k-point, without spin. A cell counts as relaxed if no force is over 0.15 eV/Å. A learned potential proposes how the ions follow a strain or a field, and directions in which it slides are pinned. That can leave one cell's modulus a fifth too high. The moduli are Voigt's averages, an upper bound. Neighbours are counted within 1.32 times the cation's usual distance to its three nearest anions, and their means are over the cations. The mean bond length averages each kind of bond's median. The formation energy is from the elements' crystals and molecules, whose runs had their own cutoff and k-meshes, with no correction. The electrons' responses are plain r²SCAN's. The spectrum is of independent electrons on a finer mesh, with the empty bands raised by HSE06's shift. Tauc's line is fitted where α is 30,000 to 200,000 per cm, and no gap is given where it ends well below the cells' lowest transitions. The index is at 633 nm, from ε∞ in a finite field, with that spectrum's dispersion.", "check_against_measurements": {"summary": "Against measurements on dense films and bulk glasses of oxides and oxynitrides, this method's mean error, and its root-mean-square error in a change, were: density 1% low and 5% (45 cases); Young's modulus 18% low and 21% (29 cases); index 1% high and 3% (34 cases); dielectric constant κ 3% low and 37% (76 cases); Tauc gap 13% low and 23% (31 cases, and 1 with no value). Over amorphous materials of all sorts, they were 1% high and 2% for 50 bond lengths, and 1% high and 13% for 53 coordination numbers. No formation energy or thermal conductivity was compared.", "properties": {"density": {"bar": "met", "least_change_taken_as_resolved": "12%"}, "Young's modulus": {"bar": "missed, with an error in a change of 21% (23% among films), against a bar of 11% and 64% for predicting no change", "least_change_taken_as_resolved": "26%"}, "refractive index": {"bar": "missed, with an error in a change of 4.1% among films, against a bar of 3.5% and 19% for predicting no change", "least_change_taken_as_resolved": "7%"}, "dielectric constant κ": {"bar": "missed, with an error in a change of 37% (45% among films), against a bar of 15% and 90% for predicting no change", "least_change_taken_as_resolved": "57%"}, "Tauc gap": {"bar": "missed, with an error in a change of 23%, against a bar of 9% and 39% for predicting no change", "least_change_taken_as_resolved": "26%"}, "mean bond length": {"bar": "missed, with an error in a change of 2.7% among films, against a bar of 2% and 22% for predicting no change", "least_change_taken_as_resolved": "4%"}, "mean coordination number": {"bar": "missed, with an error in a change of 13% (15% among films), against a bar of 10% and 69% for predicting no change", "least_change_taken_as_resolved": "17%"}}}, "atoms_in_the_cell": {"B": 28, "Li": 6, "O": 61, "Si": 8}, "density_g_per_cm3": 1.986, "youngs_modulus_gpa": 33.159, "mean_coordination": 3.381, "mean_bond_length_angstrom": 1.535, "formation_energy_ev_per_atom": -2.616, "static_dielectric_constant": 4.166, "refractive_index": 1.481, "tauc_gap_ev": 7.631, "bulk_modulus_gpa": 21.356, "shear_modulus_gpa": 13.357, "electronic_dielectric_constant": 2.169, "hse06_gap_between_levels_at_gamma_ev": 5.296, "failures": [], "structure_from_the_learned_potential": {"cubic_cell_side_angstrom": 10.932, "positions_angstrom": {"B": [[3.078, 8.237, 10.188], [7.908, 6.446, 0.943], [8.543, 0.066, 5.558], [6.715, 0.486, 3.939], [1.814, 4.889, 9.517], [5.726, 3.696, 9.695], [8.178, 9.113, 7.116], [1.056, 9.336, 9.643], [10.736, 5.464, 8.39], [9.526, 1.56, 0.383], [9.063, 8.533, 1.368], [5.273, 10.118, 2.565], [2.167, 2.061, 0.927], [7.08, 5.253, 2.81], [10.848, 0.378, 9.559], [2.045, 7.783, 8.142], [9.451, 7.408, 5.766], [3.812, 4.83, 0.091], [0.54, 9.152, 2.09], [0.391, 0.752, 2.078], [8.946, 5.607, 9.859], [8.172, 3.487, 10.646], [1.162, 2.906, 2.962], [1.367, 4.0, 7.202], [2.395, 10.101, 5.655], [7.032, 9.672, 0.76], [8.652, 5.156, 4.752], [7.701, 4.075, 6.753]], "Li": [[8.99, 1.679, 3.294], [3.038, 0.088, 0.357], [7.539, 6.644, 7.813], [3.439, 2.695, 9.213], [9.794, 2.566, 6.094], [0.149, 0.306, 4.5]], "O": [[3.052, 1.188, 7.761], [0.559, 1.703, 3.204], [7.141, 0.682, 8.717], [8.404, 9.529, 0.708], [9.456, 0.945, 5.132], [0.999, 3.887, 3.903], [8.182, 4.883, 3.504], [7.206, 5.41, 1.442], [8.198, 6.535, 10.516], [7.219, 1.478, 3.287], [1.735, 8.478, 1.999], [10.114, 1.374, 10.078], [2.517, 5.079, 10.672], [0.88, 2.616, 6.864], [2.273, 9.38, 10.312], [7.27, 9.017, 8.165], [3.09, 7.563, 9.006], [5.465, 2.725, 8.755], [3.999, 9.802, 2.076], [3.738, 7.827, 0.347], [3.44, 4.859, 3.88], [0.406, 10.358, 2.708], [6.397, 9.592, 1.947], [8.406, 7.872, 6.541], [8.337, 7.427, 1.771], [2.085, 7.288, 6.899], [4.898, 10.258, 8.433], [1.965, 9.015, 4.959], [2.078, 3.974, 8.536], [2.254, 4.445, 6.18], [0.701, 5.7, 9.408], [3.101, 2.035, 10.923], [10.66, 8.029, 5.825], [8.645, 4.167, 5.695], [1.429, 6.407, 4.542], [9.454, 5.96, 8.631], [5.881, 5.465, 3.401], [5.487, 1.207, 6.728], [0.134, 4.806, 7.28], [9.205, 4.36, 10.378], [7.711, 2.713, 7.186], [7.003, 5.027, 7.271], [5.41, 10.889, 3.631], [6.942, 3.863, 10.219], [9.248, 6.361, 4.95], [8.386, 2.333, 0.378], [0.017, 10.065, 10.13], [7.332, 10.697, 4.989], [0.616, 0.521, 8.396], [4.64, 4.441, 10.004], [10.393, 8.484, 1.591], [3.674, 10.18, 6.109], [1.486, 0.183, 5.936], [0.959, 8.546, 8.54], [8.8, 10.237, 6.731], [4.269, 5.026, 1.348], [9.974, 1.082, 1.555], [1.888, 3.109, 1.818], [1.435, 0.874, 1.104], [3.962, 7.218, 2.836], [6.318, 9.864, 10.54]], "Si": [[3.331, 8.332, 1.869], [6.504, 1.879, 7.821], [1.492, 1.202, 7.246], [2.032, 4.886, 4.66], [1.278, 7.649, 5.528], [6.448, 10.177, 8.97], [4.368, 5.635, 2.833], [4.291, 0.245, 7.229]]}}, "structure_relaxed_by_dft": {"cubic_cell_side_angstrom": 10.891, "positions_angstrom": {"B": [[3.018, 8.2, 10.148], [7.863, 6.426, 0.902], [8.453, 0.118, 5.436], [6.599, 0.729, 3.898], [1.787, 4.861, 9.465], [5.697, 3.67, 9.636], [8.099, 9.114, 7.053], [0.963, 9.291, 9.638], [10.677, 5.443, 8.306], [9.521, 1.624, 0.469], [9.026, 8.503, 1.395], [5.206, 10.222, 2.576], [2.201, 2.016, 0.921], [7.101, 5.174, 2.759], [10.818, 0.421, 9.606], [1.923, 7.727, 8.126], [9.384, 7.402, 5.69], [3.777, 4.795, 0.089], [0.547, 9.052, 2.086], [0.43, 0.717, 2.106], [8.899, 5.634, 9.765], [8.146, 3.514, 10.623], [1.236, 2.842, 2.977], [1.351, 3.941, 7.162], [2.414, 10.009, 5.652], [7.018, 9.682, 0.844], [8.655, 5.067, 4.712], [7.73, 3.981, 6.697]], "Li": [[8.882, 1.774, 3.288], [3.04, 0.045, 0.351], [7.483, 6.609, 7.672], [3.445, 2.673, 9.156], [9.837, 2.526, 6.046], [0.158, 0.244, 4.5]], "O": [[3.096, 1.171, 7.717], [0.695, 1.619, 3.25], [7.114, 0.668, 8.801], [8.397, 9.568, 0.822], [9.42, 0.951, 5.037], [1.033, 3.841, 3.892], [8.219, 4.843, 3.443], [7.223, 5.341, 1.387], [8.157, 6.558, 10.439], [7.081, 1.808, 3.379], [1.747, 8.382, 2.008], [10.105, 1.437, 10.12], [2.479, 5.05, 10.63], [0.914, 2.552, 6.788], [2.195, 9.332, 10.291], [7.256, 8.982, 8.154], [2.993, 7.519, 8.968], [5.455, 2.717, 8.668], [3.968, 9.789, 2.077], [3.736, 7.824, 0.328], [3.465, 4.852, 3.892], [0.402, 10.263, 2.692], [6.377, 9.722, 2.025], [8.337, 7.888, 6.449], [8.234, 7.418, 1.746], [1.946, 7.245, 6.875], [4.882, 10.187, 8.457], [2.013, 8.941, 4.908], [2.035, 3.91, 8.511], [2.246, 4.441, 6.174], [0.704, 5.709, 9.304], [3.134, 1.984, 10.871], [10.58, 8.06, 5.665], [8.644, 4.037, 5.612], [1.401, 6.36, 4.496], [9.412, 5.99, 8.537], [5.91, 5.403, 3.361], [5.557, 1.11, 6.719], [0.088, 4.707, 7.235], [9.16, 4.385, 10.276], [7.759, 2.639, 7.196], [7.029, 4.952, 7.184], [5.28, 0.213, 3.562], [6.907, 3.808, 10.173], [9.206, 6.272, 4.993], [8.398, 2.416, 0.48], [10.825, 10.04, 10.123], [7.252, 10.753, 4.823], [0.698, 0.569, 8.485], [4.599, 4.396, 9.957], [10.357, 8.367, 1.6], [3.698, 10.1, 6.097], [1.467, 0.077, 5.997], [0.847, 8.499, 8.537], [8.632, 10.269, 6.64], [4.239, 4.999, 1.342], [9.97, 1.134, 1.64], [1.932, 3.061, 1.816], [1.444, 0.836, 1.091], [4.023, 7.194, 2.819], [6.313, 9.747, 10.562]], "Si": [[3.346, 8.296, 1.868], [6.533, 1.83, 7.82], [1.52, 1.157, 7.253], [2.043, 4.86, 4.645], [1.24, 7.619, 5.459], [6.43, 10.107, 9.005], [4.391, 5.599, 2.824], [4.323, 0.199, 7.215]]}}, "run_times": ["melt and quench on the learned potential PET-MAD-S 1.6 (with VASP's single points, to correct its pressure), 6 runs (99 to 103 atoms): 2,539 to 8,258 s each on 4 vCPUs (AMD EPYC, Intel Xeon).", "r²SCAN+rVV10 relaxation in VASP, 6 runs (99 to 103 atoms): 300 to 1,458 s each on 16 vCPUs (AMD EPYC, Intel Xeon).", "r²SCAN response to a field in VASP, 4 runs (99 to 103 atoms): 634 to 1,350 s each on 16 vCPUs (AMD EPYC, Intel Xeon).", "r²SCAN response to a field in VASP (again, by damped steps, as the Born charges had missed their sum rule), 3 runs (100 to 103 atoms): 1,164 to 1,653 s each on 16 vCPUs (AMD EPYC).", "r²SCAN+rVV10 force constants in VASP, 4 runs (99 to 103 atoms): 407 to 702 s each on 16 vCPUs (AMD EPYC).", "r²SCAN+rVV10 elastic constants in VASP, 5 runs (100 to 103 atoms): 606 to 1,273 s each on 16 vCPUs (AMD EPYC, Intel Xeon).", "HSE06 levels in VASP, 4 runs (99 to 103 atoms): 105 to 154 s each on 16 vCPUs (AMD EPYC).", "r²SCAN optical spectrum in VASP, 4 runs (99 to 103 atoms): 349 to 671 s each on 16 vCPUs (AMD EPYC).", "r²SCAN+rVV10 elastic constants in VASP, with no result: 1,151 s on 16 vCPUs (AMD EPYC)."]}